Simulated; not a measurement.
{"formula": "Sc3Mg4Pd4", "space_group": "Immm", "property": "Bader charges", "method": {"name": "r²SCAN, with Bader's analysis of the density", "program": "our DFT code", "known_error": "In our tests on over 100 crystals, our DFT code's and VASP's mean charges of an element differed by 0.01 e in the median, and by about 0.3 e at most, in perchlorates, where our DFT code's match a calculation with all the electrons."}, "notes": ["Sites are numbered by element in the order of the structure's list, and are given only where an element's atoms differ by 0.05 e or more.", "A Bader charge is not an oxidation state: in a salt it's usually smaller, and in an alloy it also counts how the atoms share the space.", "Our own script averages the atoms' charges, and gives any maximum of the density on a bond between two like atoms of a non-metal or metalloid to those atoms.", "Electrons between the atoms, as in an electride, count as an atom's unless the density has a maximum there."], "structure": {"cell": {"a": 3.293, "b": 8.056, "c": 15.82}, "sites": [["Sc", "2a", 0, 0, 0], ["Sc", "4j", 0.5, 0, 0.4003], ["Mg", "8l", 0, 0.3139, 0.3333], ["Pd", "4h", 0, 0.2062, 0.5], ["Pd", "4i", 0, 0, 0.2619]], "relaxed_in": "r²SCAN", "starting_structure": "a calculated one from the Alexandria database"}, "values": {"mean_charges_e": {"Sc": 1.52, "Mg": 1.4, "Pd": -2.54}, "charges_of_unlike_sites_e": {"Sc1": 1.46, "Sc2": 1.55, "Pd1": -2.39, "Pd2": -2.7}, "mean_basin_volumes_Å3": {"Sc": 12.3, "Mg": 7.8, "Pd": 35.4}}, "ground_state": {"method": "r²SCAN", "program": "our DFT code", "energy_above_hull_meV_per_atom": 59, "magnetic_order": "none"}, "run_times": {"this_property": ["Our DFT code, r²SCAN single point with Bader charges (11 atoms, 480 k-points): 10 s on 16 vCPUs (AMD EPYC)."]}}